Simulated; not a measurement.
{"material": "amorphous Al₅₃Hf₄₇ oxide", "nominal_atomic_percent": {"Al": 19.38, "Hf": 17.18, "O": 63.44}, "how_its_cells_were_made": "The learned potential PET-MAD-S 1.6 cooled 6 melts of about 101 atoms (starting temperature 4200 to 4400 K) at 93 to 97 K/ps, with its pressure corrected to DFT's, to 45% of their starting temperature, and then to 300 K in a few ps. VASP, in r²SCAN+rVV10 without spin, then relaxed each glass's atoms and volume at 0 K. Springs kept the hot anions from pairing. So fast a quench leaves more disorder than a real glass has, and the composition may really crystallise or unmix.", "cell": "Number 2 of 6. One cell's values scatter about the glass's.", "atoms_in_the_cell": {"Al": 20, "Hf": 18, "O": 66}, "structure": {"method": "A learned potential's quench, last relaxed in r²SCAN+rVV10 by our DFT code.", "cubic_cell_side_angstrom": 10.748, "positions_angstrom": {"Al": [[7.41, 5.57, 3.74], [1.37, 2.9, 1.6], [6.09, 1.82, 9.41], [9.99, 6.78, 4.4], [6.37, 0.16, 2.45], [9.59, 8.41, 9.06], [2.52, 4.14, 8.29], [2.56, 6.18, 10.53], [1.86, 7.44, 5.75], [6.56, 3.0, 4.21], [8.34, 8.43, 1.04], [4.56, 2.61, 6.85], [1.78, 9.19, 9.67], [9.33, 3.09, 6.52], [10.64, 5.76, 0.79], [7.91, 4.09, 0.54], [8.55, 0.4, 8.14], [6.55, 7.88, 9.94], [1.3, 4.6, 5.75], [10.02, 9.02, 6.2]], "Hf": [[3.46, 9.35, 3.38], [10.18, 5.04, 8.67], [4.23, 7.35, 8.21], [0.79, 0.61, 4.23], [3.53, 0.69, 0.72], [5.68, 4.88, 9.46], [4.48, 5.26, 5.49], [0.44, 8.7, 1.63], [6.82, 8.4, 4.69], [0.54, 1.63, 9.2], [8.25, 0.67, 4.75], [2.45, 10.65, 6.77], [9.89, 3.38, 3.4], [5.64, 9.99, 7.27], [5.41, 6.62, 1.66], [7.59, 6.39, 7.11], [9.12, 1.03, 1.01], [2.68, 6.13, 2.87]], "O": [[7.17, 6.33, 9.08], [7.14, 10.2, 5.9], [6.66, 4.22, 3.04], [9.33, 4.86, 10.54], [5.04, 6.81, 10.18], [2.29, 9.9, 0.41], [2.16, 2.66, 9.1], [1.14, 4.92, 7.52], [8.77, 3.05, 1.66], [8.9, 7.68, 5.56], [4.99, 9.01, 4.58], [9.55, 6.92, 8.12], [8.17, 8.67, 9.98], [3.73, 9.09, 7.22], [3.86, 7.88, 2.04], [6.49, 1.35, 3.75], [9.37, 9.6, 7.74], [4.3, 0.88, 6.9], [0.36, 1.91, 0.47], [10.64, 7.95, 3.36], [9.59, 1.24, 3.2], [0.5, 4.48, 1.99], [6.57, 8.2, 0.95], [10.66, 3.56, 5.37], [6.82, 0.57, 8.39], [3.56, 5.48, 1.15], [0.2, 8.66, 10.11], [7.03, 7.11, 3.05], [2.69, 10.64, 4.79], [2.46, 7.75, 4.15], [6.67, 5.93, 5.3], [8.64, 4.64, 7.14], [6.38, 8.05, 6.76], [4.77, 0.95, 10.09], [3.24, 6.61, 6.5], [8.81, 1.39, 6.7], [7.2, 0.72, 1.03], [7.47, 9.82, 3.36], [2.56, 4.84, 4.49], [6.55, 5.21, 0.64], [2.62, 7.66, 9.41], [1.0, 2.38, 3.26], [1.44, 6.9, 1.25], [9.57, 7.17, 1.13], [5.28, 3.06, 8.37], [0.58, 6.25, 5.4], [0.96, 5.42, 10.08], [1.45, 10.11, 2.75], [9.16, 5.37, 3.76], [3.53, 5.22, 9.21], [9.34, 0.82, 9.67], [3.23, 3.76, 6.7], [1.56, 10.64, 8.67], [9.93, 10.25, 4.97], [7.03, 3.17, 10.06], [5.45, 5.66, 7.48], [5.52, 8.88, 8.94], [4.61, 5.96, 3.58], [8.27, 2.88, 4.84], [1.04, 8.82, 6.46], [2.98, 2.43, 1.3], [4.64, 10.67, 2.21], [1.0, 1.12, 6.22], [5.39, 3.35, 5.47], [9.46, 9.81, 1.4], [10.21, 3.01, 8.2]]}}, "density": {"method": "The volume that VASP's r²SCAN+rVV10 gave after the learned potential's quench.", "known_error": "It was 4% from the measured density (root mean square) in 45 oxide glasses and dense films.", "g_per_cm3": 6.43}, "thermal_conductivity": {"method": "Calculated by the harmonic theory of Allen and Feldman, in r²SCAN+rVV10 without spin, by our plane-wave PAW DFT code. That relaxed the cell's atoms again at its volume, to 0.003 eV/Å, and found its force constants by perturbation theory, at 500 eV and Γ. They were interpolated to 4×4×4 wavevectors, with the long-ranged forces of the Born charges. A mode's diffusivity sums its couplings to the others by the heat flux, and we gave that sum's delta function a Gaussian's standard deviation of 1.3 meV, which is four spacings of the lower half of the modes. The modes have Bose–Einstein statistics, and the structure is frozen at every temperature. Anharmonicity, the long free paths of sound waves, any electrons' heat and a film's interfaces are left out.", "known_error": "It usually reads low, and it failed its check on films. For about 55 bulk oxide glasses at room temperature, it gave a median 0.8 of the measured value, and 0.65 to 1.1 for eight in ten. About a quarter of those were measured as diffusivities, which we multiplied by our own heat capacities. For 19 oxide and nitride films the median was 0.8 too, but that range was 0.5 to 1.6, and it predicted the changes between one laboratory's films no better than assuming none. In–Zn and In–Ga–Zn oxides read 0.45 to 0.75, and no oxide of Hf or Zr could be checked. Other temperatures are nearly unchecked, and the cold values can be much lower still, as Si₃N₄'s was at 100 K.", "at_300_k_w_per_m_k": 0.852, "along_x_y_and_z_at_300_k_w_per_m_k": [0.83, 0.848, 0.877], "by_temperature_w_per_m_k": {"100 K": 0.37, "150 K": 0.542, "200 K": 0.676, "250 K": 0.777, "300 K": 0.852, "400 K": 0.949, "500 K": 1.0, "600 K": 1.04}}, "dielectric_response": {"method": "Perturbation theory in r²SCAN+rVV10 by our DFT code, on a shifted 2×2×2 mesh, with the ions' part from the harmonic modes at Γ. One soft mode can dominate that part in a cell.", "known_error": "These weren't themselves checked against measurements. In 356 oxide cells both constants were a median 2% above those of a method in VASP, whose static constant erred by about 25% against measured oxides. That one was 1.6 to 1.8 times too high for five of nine films with much La or Zr, and only 0.4 to 0.6 of the four highest measured constants, those of Nb₂O₅, SrTa₂O₆, LaLuO₃ and a bismuth borate.", "electronic_dielectric_constant": 3.52, "static_dielectric_constant": 12.0, "mean_born_charges_e": {"Al": 2.9, "Hf": 4.65, "O": -2.15}}, "run_times": ["r²SCAN+rVV10 relaxation, perturbation theory with a field and Allen–Feldman sums in our DFT code (104 atoms): 637 s on 16 vCPUs (AMD EPYC)."]}